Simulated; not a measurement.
{"material": "Zr₃Ir on 4H-SiC(000-1)", "family": "contacts to silicon carbide", "design": {"semiconductor": "4H-SiC", "face": "(000-1)", "contact": "Zr3Ir"}, "name": "Zr₃Ir on 4H-SiC(000-1)", "semiconductor": "4H-SiC", "semiconductor_face": "(000-1)", "contact": "Zr3Ir", "contact_structure": "relaxed from COD 2020030", "contact_space_group": "I-42m", "spin": "none, so any magnetic order is left out", "terminating_element": null, "segregated_element": null, "method": "Periodic cells of alternating semiconductor and contact, each with two interfaces and its own orientation of the contact, which takes the strain. The learned potential PET-MAD chose each cell's endings and arrangement. Our DFT code then relaxed all but the semiconductor's middle in r²SCAN (PAW, 480 eV). A barrier joins r²SCAN's Fermi level to the bulk's HSE06 band edges through the electrostatic potential in that middle, with spin–orbit coupling in the valence edge. It is the named face's, and the interface energy is the mean of that face's and the opposite one's. The interface energy is against the bulk semiconductor and the strained contact, whose strain energy is the learned potential's, at the chemical potentials given, which are in the middle of any range that is left free, and against the pure element for any added atoms. That with no reservoir has each cell at the potentials that favour it least, of those that the two crystals allow. A relaxation has settled once its forces are under 0.12 eV/Å and the next step promises under 0.03 eV, or once they are under 0.35 eV/Å and two steps have gained under 0.03 eV.", "check_against_measurements": {"summary": "This method failed its comparison with measurements on such contacts. Against 8 published barriers of cleanly laid or reacted contacts on bare 6H-SiC, it was 0.39 eV off (root mean square), and 0.18 eV too high on average. Seven more, on oxygen-covered 3C-SiC, were 0.71 eV too low. Over all 15, the difference between two contacts was 0.51 eV off, which is worse than the 0.41 eV of predicting none, and had the right sign in only 12 of 23 pairs that differ by 0.2 eV or more. Most compounds, and interface energies, are unchecked. The calculated gaps are 0.11 to 0.14 eV under the measured ones in Hara's thesis (Kyoto University). So these values are this method's, and aren't known to be a real contact's.", "properties": {}}, "notes": ["on this polar face the barrier is rough, as the potential's slope in the semiconductor's middle is followed in a straight line to the face", "every interface is clean and at 0 K; the search lets the outer 3 to 4 Å of each crystal mix, which for a reactive metal can take up most or all of the contact, as that may be only 11 Å thick", "the search is short and can miss the lowest arrangement, and the barriers have no image lowering or band bending", "the k-mesh is shifted to leave out the zone's centre, so states at a band's very edge aren't sampled; a negative barrier means that the Fermi level lies in the band, and its size is rough", "VASP supplied the band edges' small steps from the k-mesh to the true extrema, and the spin–orbit shift", "the search could add or remove outer atoms, so the element that meets the contact needn't be the one that usually ends this face"], "electron_barrier_eV": 1.45, "hole_barrier_eV": 1.69, "hse06_band_gap_eV": 3.14, "interface_energy_J_per_m2": 0.63, "interface_energy_with_no_reservoir_J_per_m2": 0.98, "values_are": "means over the cells", "cells_without_a_result": 0, "barrier_standard_error_eV": 0.48, "barrier_standard_error_is": "from these cells' scatter", "chemical_potentials_against_the_elements_eV": {"Si": -0.36, "C": -0.36, "Zr": -0.39, "Ir": -1.16}, "cells": [{"contact_face": "(110)", "contact_strains_percent": [1.0, -6.9], "area_angstrom2": 41.0, "formula": "C45Ir8Si45Zr28", "electron_barrier_eV": 0.97, "hole_barrier_eV": 2.17, "interface_energy_J_per_m2": 0.47, "rough_electron_barrier_at_the_opposite_face_eV": 1.17, "k_mesh": [6, 4, 1], "largest_force_eV_per_angstrom": 0.115, "relaxation_settled": true, "thickest_mixed_layer_angstrom": 0.0, "contact_atoms": 36, "contact_atoms_over_3.6_angstrom_from_the_semiconductors": 26, "structure_from_the_learned_potential": {"lattice_angstrom": [[4.614, 2.664, 0.0], [-6.152, 5.327, 0.0], [-4.656, 0.845, 40.184]], "species": ["Zr", "Zr", "Ir", "Ir", "Zr", "Zr", "Zr", "Zr", "Zr", "Si", "Si", "Si", "Si", "Si", "C", "C", "C", "C", "C", "Si", "Si", "Si", "Si", "Si", "C", "C", "C", "C", "C", "Si", "Si", "Si", "Si", "Si", "C", "C", "C", "C", "C", "Si", "Si", "Si", "Si", "Si", "C", "C", "C", "C", "C", "Si", "Si", "Si", "Si", "Si", "C", "C", "C", "C", "C", "Si", "Si", "Si", "Si", "Si", "C", "C", "C", "C", "C", "Si", "Si", "Si", "Si", "Si", "C", "C", "C", "C", "C", "Si", "Si", "Si", "Si", "Si", "C", "C", "C", "C", "C", "Si", "Si", "Si", "Si", "Si", "C", "C", "C", "C", "C", "Zr", "Zr", "Zr", "Zr", "Zr", "Ir", "Ir", "Zr", "Zr", "Zr", "Zr", "Zr", "Zr", "Ir", "Ir", "Zr", "Zr", "Zr", "Zr", "Zr", "Zr", "Ir", "Ir", "Zr", "Zr", "Zr", "Zr"], "cartesian_positions_angstrom": [[2.1, 2.57, -15.24], [-1.339, 3.198, -15.242], [0.734, 4.917, -14.773], [0.01, 0.84, -14.768], [-1.587, 6.192, -13.194], [-3.082, 3.572, -12.465], [-4.602, 6.202, -12.464], [3.06, 3.596, -12.464], [0.03, 3.52, -12.467], [-0.048, 5.362, -10.388], [-1.534, 7.934, -10.386], [-3.023, 5.36, -10.381], [-1.54, 2.667, -10.329], [1.537, 2.662, -10.328], [-3.089, 3.566, -9.787], [-4.611, 6.199, -9.786], [-0.004, 3.572, -9.774], [3.09, 3.542, -9.774], [-1.536, 6.217, -9.691], [-3.08, 3.56, -7.88], [-4.612, 6.21, -7.88], [-0.0, 3.562, -7.873], [3.081, 3.55, -7.872], [-1.538, 6.218, -7.83], [0.003, 1.779, -7.27], [1.54, 4.446, -7.268], [-3.083, 7.107, -7.251], [-1.539, 4.436, -7.252], [-4.61, 4.444, -7.248], [0.001, 1.778, -5.356], [-4.611, 4.444, -5.346], [-3.081, 7.107, -5.348], [1.538, 4.444, -5.355], [-1.538, 4.438, -5.348], [1.536, 0.89, -4.723], [-3.075, 3.553, -4.723], [-1.539, 6.218, -4.727], [3.076, 3.556, -4.728], [0.002, 3.552, -4.728], [1.538, 0.888, -2.832], [-3.076, 3.552, -2.832], [-1.538, 6.215, -2.832], [3.076, 3.552, -2.832], [0.0, 3.552, -2.832], [-3.076, 5.327, -2.209], [-1.538, 2.664, -2.209], [0.0, 5.327, -2.209], [0.0, 0.0, -2.209], [1.538, 2.664, -2.209], [-3.076, 5.327, -0.315], [-1.538, 2.664, -0.315], [0.0, 5.327, -0.315], [0.0, 0.0, -0.315], [1.538, 2.664, -0.315], [1.538, 0.888, 0.315], [-3.076, 3.552, 0.315], [-1.538, 6.215, 0.315], [3.076, 3.552, 0.315], [0.0, 3.552, 0.315], [1.538, 0.888, 2.203], [-3.076, 3.552, 2.203], [-1.538, 6.215, 2.203], [3.076, 3.552, 2.203], [0.0, 3.552, 2.203], [0.0, 1.776, 2.826], [-4.614, 4.44, 2.826], [-3.076, 7.103, 2.826], [1.538, 4.44, 2.826], [-1.538, 4.44, 2.826], [-0.001, 1.774, 4.718], [-4.613, 4.439, 4.718], [-3.077, 7.103, 4.718], [1.537, 4.438, 4.718], [-1.537, 4.44, 4.718], [1.536, 0.888, 5.356], [-3.074, 3.55, 5.356], [-1.538, 6.216, 5.356], [3.074, 3.55, 5.357], [-0.0, 3.549, 5.356], [0.0, 3.544, 7.232], [1.534, 0.888, 7.232], [-1.54, 6.217, 7.233], [-3.074, 3.546, 7.234], [3.075, 3.549, 7.236], [-0.002, 5.319, 7.854], [-3.081, 5.326, 7.854], [-1.535, 2.659, 7.866], [-0.001, 0.001, 7.866], [1.539, 2.661, 7.875], [-0.001, 5.324, 9.732], [-3.077, 5.325, 9.733], [-1.514, 2.648, 9.758], [-0.0, 0.026, 9.757], [1.519, 2.651, 9.769], [-3.066, 3.544, 10.36], [-1.538, 6.224, 10.36], [3.085, 3.554, 10.414], [-0.003, 3.54, 10.417], [1.527, 0.888, 10.417], [1.539, 4.43, 12.097], [-4.575, 4.401, 12.103], [3.072, 1.773, 12.097], [-1.548, 4.487, 12.105], [-0.02, 1.76, 12.498], [-0.017, 4.358, 14.376], [-3.908, 5.782, 14.378], [-2.56, 3.437, 14.844], [-1.369, 6.705, 14.842], [2.159, 3.016, 15.093], [-0.112, 1.701, 16.369], [-3.642, 5.37, 17.11], [-0.239, 4.799, 17.109], [-2.274, 3.011, 17.56], [-1.595, 7.17, 17.56], [2.188, 3.03, 18.357], [-0.683, 3.039, 19.884], [0.758, 0.533, 19.885], [-2.258, 5.707, 19.887], [0.746, 5.83, 19.892], [2.191, 3.027, 21.399], [-2.278, 3.011, 22.22], [-1.593, 7.157, 22.222], [-3.644, 5.362, 22.672], [-0.243, 4.794, 22.674], [-0.111, 1.696, 23.354], [2.164, 3.008, 24.665]]}, "structure_relaxed_in_r2scan": {"lattice_angstrom": [[4.614, 2.664, 0.0], [-6.152, 5.327, 0.0], [-4.619, 0.894, 40.247]], "species": ["Zr", "Zr", "Ir", "Ir", "Zr", "Zr", "Zr", "Zr", "Zr", "Si", "Si", "Si", "Si", "Si", "C", "C", "C", "C", "C", "Si", "Si", "Si", "Si", "Si", "C", "C", "C", "C", "C", "Si", "Si", "Si", "Si", "Si", "C", "C", "C", "C", "C", "Si", "Si", "Si", "Si", "Si", "C", "C", "C", "C", "C", "Si", "Si", "Si", "Si", "Si", "C", "C", "C", "C", "C", "Si", "Si", "Si", "Si", "Si", "C", "C", "C", "C", "C", "Si", "Si", "Si", "Si", "Si", "C", "C", "C", "C", "C", "Si", "Si", "Si", "Si", "Si", "C", "C", "C", "C", "C", "Si", "Si", "Si", "Si", "Si", "C", "C", "C", "C", "C", "Zr", "Zr", "Zr", "Zr", "Zr", "Ir", "Ir", "Zr", "Zr", "Zr", "Zr", "Zr", "Zr", "Ir", "Ir", "Zr", "Zr", "Zr", "Zr", "Zr", "Zr", "Ir", "Ir", "Zr", "Zr", "Zr", "Zr"], "cartesian_positions_angstrom": [[2.065, 2.568, -15.241], [-1.368, 3.162, -15.236], [0.688, 4.956, -14.755], [0.025, 0.782, -14.763], [-1.591, 6.181, -13.503], [-3.079, 3.552, -12.471], [-4.623, 6.211, -12.484], [3.077, 3.579, -12.453], [0.024, 3.544, -12.448], [-0.055, 5.376, -10.411], [-1.524, 7.921, -10.411], [-3.002, 5.373, -10.415], [-1.553, 2.661, -10.34], [1.53, 2.652, -10.342], [-3.087, 3.575, -9.779], [-4.601, 6.196, -9.778], [-0.01, 3.573, -9.77], [3.089, 3.532, -9.768], [-1.53, 6.221, -9.666], [-3.081, 3.562, -7.885], [-4.608, 6.206, -7.884], [-0.002, 3.561, -7.878], [3.083, 3.546, -7.877], [-1.535, 6.218, -7.828], [0.005, 1.778, -7.263], [1.541, 4.444, -7.263], [-3.082, 7.105, -7.238], [-1.539, 4.434, -7.238], [-4.607, 4.444, -7.231], [0.003, 1.776, -5.36], [-4.609, 4.442, -5.346], [-3.081, 7.106, -5.349], [1.539, 4.442, -5.361], [-1.538, 4.435, -5.35], [1.536, 0.889, -4.716], [-3.075, 3.55, -4.716], [-1.538, 6.216, -4.72], [3.077, 3.556, -4.723], [0.003, 3.551, -4.723], [1.538, 0.888, -2.832], [-3.076, 3.552, -2.832], [-1.538, 6.215, -2.832], [3.076, 3.552, -2.832], [0.0, 3.552, -2.832], [-3.076, 5.327, -2.209], [-1.538, 2.664, -2.209], [0.0, 5.327, -2.209], [0.0, 0.0, -2.209], [1.538, 2.664, -2.209], [-3.076, 5.327, -0.315], [-1.538, 2.664, -0.315], [0.0, 5.327, -0.315], [0.0, 0.0, -0.315], [1.538, 2.664, -0.315], [1.538, 0.888, 0.315], [-3.076, 3.552, 0.315], [-1.538, 6.215, 0.315], [3.076, 3.552, 0.315], [0.0, 3.552, 0.315], [1.538, 0.888, 2.203], [-3.076, 3.552, 2.203], [-1.538, 6.215, 2.203], [3.076, 3.552, 2.203], [0.0, 3.552, 2.203], [0.0, 1.776, 2.826], [-4.614, 4.44, 2.826], [-3.076, 7.103, 2.826], [1.538, 4.44, 2.826], [-1.538, 4.44, 2.826], [-0.002, 1.774, 4.72], [-4.615, 4.438, 4.721], [-3.078, 7.102, 4.72], [1.537, 4.437, 4.72], [-1.539, 4.438, 4.721], [1.535, 0.888, 5.352], [-3.077, 3.549, 5.353], [-1.54, 6.214, 5.352], [3.074, 3.549, 5.353], [-0.0, 3.548, 5.352], [-0.002, 3.544, 7.24], [1.532, 0.888, 7.24], [-1.542, 6.216, 7.242], [-3.076, 3.545, 7.242], [3.074, 3.548, 7.243], [-0.004, 5.319, 7.854], [-3.084, 5.325, 7.854], [-1.537, 2.658, 7.862], [-0.003, -0.0, 7.862], [1.538, 2.662, 7.873], [-0.007, 5.319, 9.741], [-3.084, 5.322, 9.741], [-1.521, 2.645, 9.76], [-0.005, 0.02, 9.759], [1.519, 2.65, 9.776], [-3.072, 3.539, 10.364], [-1.544, 6.222, 10.365], [3.084, 3.554, 10.42], [-0.008, 3.533, 10.414], [1.521, 0.887, 10.412], [1.518, 4.437, 12.098], [-4.566, 4.394, 12.098], [3.063, 1.757, 12.098], [-1.556, 4.499, 12.098], [-0.01, 1.766, 12.442], [0.021, 4.419, 14.386], [-3.854, 5.789, 14.386], [-2.488, 3.442, 14.812], [-1.348, 6.759, 14.811], [2.17, 3.027, 15.125], [-0.072, 1.709, 16.428], [-3.625, 5.404, 17.109], [-0.192, 4.793, 17.106], [-2.262, 3.023, 17.554], [-1.584, 7.161, 17.569], [2.208, 3.038, 18.366], [-0.742, 3.016, 19.899], [0.763, 0.526, 19.894], [-2.271, 5.651, 19.905], [0.687, 5.85, 19.897], [2.194, 3.045, 21.376], [-2.3, 3.034, 22.257], [-1.6, 7.154, 22.249], [-3.666, 5.392, 22.686], [-0.234, 4.798, 22.691], [-0.067, 1.737, 23.341], [2.238, 3.074, 24.526]]}}, {"contact_face": "(101)", "contact_strains_percent": [0.9, -1.1], "area_angstrom2": 65.5, "formula": "C64Ir11Si71Zr31", "electron_barrier_eV": 1.93, "hole_barrier_eV": 1.21, "interface_energy_J_per_m2": 0.8, "rough_electron_barrier_at_the_opposite_face_eV": 1.11, "k_mesh": [4, 4, 1], "largest_force_eV_per_angstrom": 0.086, "relaxation_settled": true, "thickest_mixed_layer_angstrom": 0.3, "contact_atoms": 42, "contact_atoms_over_3.6_angstrom_from_the_semiconductors": 24, "structure_from_the_learned_potential": {"lattice_angstrom": [[6.152, 5.327, 0.0], [-6.152, 5.327, 0.0], [-0.1, 2.777, 35.044]], "species": ["Zr", "Zr", "Ir", "Zr", "Zr", "Zr", "Zr", "Zr", "Zr", "Si", "Ir", "Si", "Si", "Si", "Si", "Si", "Si", "Si", "Si", "C", "C", "C", "C", "C", "C", "C", "C", "Si", "Si", "Si", "Si", "Si", "Si", "Si", "Si", "C", "C", "C", "C", "C", "C", "C", "C", "Si", "Si", "Si", "Si", "Si", "Si", "Si", "Si", "C", "C", "C", "C", "C", "C", "C", "C", "Si", "Si", "Si", "Si", "Si", "Si", "Si", "Si", "C", "C", "C", "C", "C", "C", "C", "C", "Si", "Si", "Si", "Si", "Si", "Si", "Si", "Si", "C", "C", "C", "C", "C", "C", "C", "C", "Si", "Si", "Si", "Si", "Si", "Si", "Si", "Si", "C", "C", "C", "C", "C", "C", "C", "C", "Si", "Si", "Si", "Si", "Si", "Si", "Si", "Si", "C", "C", "C", "C", "C", "C", "C", "C", "Si", "Si", "Si", "Si", "Si", "Si", "Si", "Si", "C", "C", "C", "C", "C", "C", "C", "C", "Si", "Si", "Si", "Si", "Si", "Si", "Zr", "Zr", "Ir", "Zr", "Ir", "Zr", "Zr", "Zr", "Zr", "Ir", "Zr", "Zr", "Zr", "Ir", "Ir", "Zr", "Zr", "Zr", "Ir", "Zr", "Zr", "Zr", "Zr", "Zr", "Zr", "Ir", "Zr", "Zr", "Zr", "Ir", "Ir", "Zr"], "cartesian_positions_angstrom": [[-0.993, 2.068, -14.935], [2.288, 2.917, -14.724], [0.765, 8.103, -14.007], [-1.118, 9.746, -13.156], [-1.462, 6.465, -12.803], [1.999, 6.039, -12.76], [-3.118, 3.711, -12.842], [-4.847, 6.216, -12.571], [0.07, 3.672, -12.458], [-1.557, 1.582, -12.445], [2.917, 3.249, -12.207], [1.536, 7.997, -10.509], [-3.069, 5.337, -10.476], [0.021, 5.411, -10.434], [6.095, 5.303, -10.405], [-1.592, 8.042, -10.358], [3.151, 5.257, -10.345], [-1.549, 2.63, -10.314], [1.569, 2.674, -10.285], [-3.091, 3.563, -9.83], [1.593, 6.228, -9.838], [-1.547, 6.247, -9.826], [-4.628, 6.2, -9.816], [-0.003, 3.592, -9.816], [-0.0, 8.855, -9.794], [4.625, 6.193, -9.661], [3.076, 3.547, -9.585], [-1.544, 6.224, -7.899], [-3.089, 3.558, -7.901], [1.558, 6.223, -7.902], [-0.002, 8.872, -7.887], [-4.62, 6.208, -7.893], [0.001, 3.574, -7.887], [4.62, 6.21, -7.811], [3.079, 3.55, -7.765], [-1.547, 4.446, -7.289], [0.005, 7.095, -7.288], [-4.62, 4.438, -7.276], [0.013, 1.794, -7.261], [3.072, 7.118, -7.255], [-3.082, 7.081, -7.246], [1.527, 4.46, -7.247], [4.631, 4.433, -7.212], [0.007, 1.784, -5.353], [1.531, 4.451, -5.345], [-4.615, 4.44, -5.361], [-3.077, 7.092, -5.346], [4.623, 4.438, -5.33], [3.072, 7.112, -5.351], [-1.54, 4.442, -5.366], [0.002, 7.102, -5.366], [-4.616, 6.212, -4.725], [3.072, 3.55, -4.726], [-3.076, 3.558, -4.731], [-1.534, 6.214, -4.731], [0.007, 8.873, -4.724], [4.616, 6.222, -4.726], [-0.004, 3.557, -4.727], [1.537, 6.222, -4.724], [-4.614, 6.215, -2.832], [3.076, 3.552, -2.832], [-3.076, 3.552, -2.832], [-1.538, 6.215, -2.832], [0.0, 8.879, -2.832], [4.614, 6.215, -2.832], [0.0, 3.552, -2.832], [1.538, 6.215, -2.832], [-3.076, 5.327, -2.209], [-1.538, 7.991, -2.209], [-1.538, 2.664, -2.209], [0.0, 5.327, -2.209], [1.538, 7.991, -2.209], [0.0, 0.0, -2.209], [1.538, 2.664, -2.209], [3.076, 5.327, -2.209], [-3.076, 5.327, -0.315], [-1.538, 7.991, -0.315], [-1.538, 2.664, -0.315], [0.0, 5.327, -0.315], [1.538, 7.991, -0.315], [0.0, 0.0, -0.315], [1.538, 2.664, -0.315], [3.076, 5.327, -0.315], [-4.614, 6.215, 0.315], [3.076, 3.552, 0.315], [-3.076, 3.552, 0.315], [-1.538, 6.215, 0.315], [0.0, 8.879, 0.315], [4.614, 6.215, 0.315], [0.0, 3.552, 0.315], [1.538, 6.215, 0.315], [-4.614, 6.215, 2.203], [3.076, 3.552, 2.203], [-3.076, 3.552, 2.203], [-1.538, 6.215, 2.203], [0.0, 8.879, 2.203], [4.614, 6.215, 2.203], [0.0, 3.552, 2.203], [1.538, 6.215, 2.203], [0.0, 1.776, 2.826], [1.538, 4.44, 2.826], [-4.614, 4.44, 2.826], [-3.076, 7.103, 2.826], [4.614, 4.44, 2.826], [3.076, 7.103, 2.826], [-1.538, 4.44, 2.826], [0.0, 7.103, 2.826], [0.01, 1.772, 4.73], [1.532, 4.439, 4.72], [-4.607, 4.445, 4.73], [-3.085, 7.1, 4.724], [4.609, 4.441, 4.723], [3.082, 7.107, 4.725], [-1.542, 4.432, 4.724], [0.0, 7.105, 4.713], [-4.611, 6.215, 5.382], [3.058, 3.551, 5.359], [-3.074, 3.546, 5.382], [-1.54, 6.211, 5.326], [0.002, 8.88, 5.329], [4.62, 6.22, 5.35], [-0.001, 3.548, 5.37], [1.541, 6.216, 5.342], [-1.565, 6.201, 7.201], [1.551, 6.221, 7.221], [-0.003, 8.909, 7.211], [3.044, 3.545, 7.251], [4.665, 6.202, 7.242], [0.001, 3.549, 7.268], [-3.075, 3.568, 7.297], [-4.618, 6.183, 7.311], [-1.549, 7.991, 7.755], [3.099, 5.343, 7.816], [0.006, 5.352, 7.818], [1.518, 7.978, 7.842], [-0.002, 10.629, 7.896], [-3.054, 5.329, 7.895], [-1.536, 2.652, 7.9], [1.516, 2.655, 7.934], [-1.466, 8.015, 9.608], [3.372, 5.339, 9.664], [-0.141, 5.583, 9.665], [1.288, 8.012, 9.723], [-1.306, 2.596, 9.802], [1.239, 2.387, 9.859], [-2.884, 5.593, 10.17], [-0.066, 10.393, 10.261], [1.681, 6.016, 11.088], [3.14, 3.576, 11.669], [4.334, 6.524, 11.781], [-0.267, 4.008, 11.892], [-0.493, 7.234, 12.03], [-3.788, 3.337, 12.161], [1.344, 1.332, 12.637], [-2.354, 5.525, 12.968], [-0.63, 10.029, 13.605], [2.378, 5.647, 13.842], [-1.559, 2.459, 14.286], [0.995, 3.362, 14.473], [0.96, 7.894, 14.462], [-2.551, 7.855, 14.688], [-0.411, 5.611, 15.192], [-3.541, 4.618, 15.28], [4.347, 5.616, 16.004], [0.795, 1.285, 16.341], [-0.332, 8.758, 16.718], [2.348, 7.201, 17.045], [2.322, 4.086, 17.089], [-1.137, 3.379, 17.284], [-2.34, 6.638, 17.648], [0.288, 5.675, 17.97], [-4.185, 4.673, 18.863], [4.97, 5.557, 18.884], [1.031, 2.48, 19.447], [3.575, 3.276, 19.708], [-2.522, 2.538, 19.492], [0.041, 7.884, 19.712]]}, "structure_relaxed_in_r2scan": {"lattice_angstrom": [[6.152, 5.327, 0.0], [-6.152, 5.327, 0.0], [-0.112, 2.842, 35.049]], "species": ["Zr", "Zr", "Ir", "Zr", "Zr", "Zr", "Zr", "Zr", "Zr", "Si", "Ir", "Si", "Si", "Si", "Si", "Si", "Si", "Si", "Si", "C", "C", "C", "C", "C", "C", "C", "C", "Si", "Si", "Si", "Si", "Si", "Si", "Si", "Si", "C", "C", "C", "C", "C", "C", "C", "C", "Si", "Si", "Si", "Si", "Si", "Si", "Si", "Si", "C", "C", "C", "C", "C", "C", "C", "C", "Si", "Si", "Si", "Si", "Si", "Si", "Si", "Si", "C", "C", "C", "C", "C", "C", "C", "C", "Si", "Si", "Si", "Si", "Si", "Si", "Si", "Si", "C", "C", "C", "C", "C", "C", "C", "C", "Si", "Si", "Si", "Si", "Si", "Si", "Si", "Si", "C", "C", "C", "C", "C", "C", "C", "C", "Si", "Si", "Si", "Si", "Si", "Si", "Si", "Si", "C", "C", "C", "C", "C", "C", "C", "C", "Si", "Si", "Si", "Si", "Si", "Si", "Si", "Si", "C", "C", "C", "C", "C", "C", "C", "C", "Si", "Si", "Si", "Si", "Si", "Si", "Zr", "Zr", "Ir", "Zr", "Ir", "Zr", "Zr", "Zr", "Zr", "Ir", "Zr", "Zr", "Zr", "Ir", "Ir", "Zr", "Zr", "Zr", "Ir", "Zr", "Zr", "Zr", "Zr", "Zr", "Zr", "Ir", "Zr", "Zr", "Zr", "Ir", "Ir", "Zr"], "cartesian_positions_angstrom": [[-0.932, 2.026, -14.972], [2.334, 2.859, -14.768], [0.786, 8.087, -13.93], [-1.08, 9.792, -13.253], [-1.31, 6.516, -12.896], [2.216, 5.982, -13.087], [-2.979, 3.861, -13.17], [-4.819, 6.222, -12.595], [0.131, 3.706, -12.436], [-1.48, 1.654, -12.484], [2.998, 3.298, -12.201], [1.531, 7.997, -10.518], [-3.037, 5.291, -10.525], [-0.0, 5.43, -10.415], [6.083, 5.285, -10.428], [-1.605, 8.032, -10.363], [3.09, 5.272, -10.402], [-1.557, 2.636, -10.337], [1.564, 2.658, -10.306], [-3.091, 3.544, -9.793], [1.56, 6.241, -9.788], [-1.565, 6.239, -9.78], [-4.622, 6.175, -9.844], [-0.005, 3.589, -9.814], [-0.01, 8.853, -9.788], [4.602, 6.186, -9.696], [3.059, 3.56, -9.603], [-1.549, 6.221, -7.883], [-3.09, 3.551, -7.892], [1.548, 6.229, -7.885], [-0.005, 8.868, -7.888], [-4.62, 6.201, -7.908], [-0.001, 3.57, -7.889], [4.608, 6.205, -7.838], [3.07, 3.554, -7.777], [-1.546, 4.44, -7.272], [-0.004, 7.098, -7.261], [-4.622, 4.437, -7.266], [0.006, 1.784, -7.27], [3.074, 7.111, -7.241], [-3.09, 7.086, -7.242], [1.523, 4.457, -7.237], [4.624, 4.433, -7.216], [0.004, 1.78, -5.361], [1.526, 4.448, -5.344], [-4.618, 4.44, -5.36], [-3.083, 7.092, -5.347], [4.619, 4.438, -5.335], [3.071, 7.108, -5.35], [-1.542, 4.439, -5.363], [-0.003, 7.102, -5.358], [-4.62, 6.212, -4.723], [3.07, 3.549, -4.725], [-3.079, 3.556, -4.727], [-1.539, 6.213, -4.727], [0.003, 8.875, -4.721], [4.614, 6.22, -4.726], [-0.006, 3.552, -4.726], [1.535, 6.219, -4.721], [-4.614, 6.215, -2.832], [3.076, 3.552, -2.832], [-3.076, 3.552, -2.832], [-1.538, 6.215, -2.832], [0.0, 8.879, -2.832], [4.614, 6.215, -2.832], [0.0, 3.552, -2.832], [1.538, 6.215, -2.832], [-3.076, 5.327, -2.209], [-1.538, 7.991, -2.209], [-1.538, 2.664, -2.209], [0.0, 5.327, -2.209], [1.538, 7.991, -2.209], [0.0, 0.0, -2.209], [1.538, 2.664, -2.209], [3.076, 5.327, -2.209], [-3.076, 5.327, -0.315], [-1.538, 7.991, -0.315], [-1.538, 2.664, -0.315], [0.0, 5.327, -0.315], [1.538, 7.991, -0.315], [0.0, 0.0, -0.315], [1.538, 2.664, -0.315], [3.076, 5.327, -0.315], [-4.614, 6.215, 0.315], [3.076, 3.552, 0.315], [-3.076, 3.552, 0.315], [-1.538, 6.215, 0.315], [0.0, 8.879, 0.315], [4.614, 6.215, 0.315], [0.0, 3.552, 0.315], [1.538, 6.215, 0.315], [-4.614, 6.215, 2.203], [3.076, 3.552, 2.203], [-3.076, 3.552, 2.203], [-1.538, 6.215, 2.203], [0.0, 8.879, 2.203], [4.614, 6.215, 2.203], [0.0, 3.552, 2.203], [1.538, 6.215, 2.203], [0.0, 1.776, 2.826], [1.538, 4.44, 2.826], [-4.614, 4.44, 2.826], [-3.076, 7.103, 2.826], [4.614, 4.44, 2.826], [3.076, 7.103, 2.826], [-1.538, 4.44, 2.826], [0.0, 7.103, 2.826], [0.008, 1.773, 4.73], [1.532, 4.439, 4.721], [-4.609, 4.442, 4.731], [-3.085, 7.097, 4.724], [4.612, 4.441, 4.724], [3.082, 7.106, 4.728], [-1.544, 4.432, 4.726], [0.001, 7.104, 4.716], [-4.614, 6.216, 5.373], [3.061, 3.548, 5.349], [-3.074, 3.544, 5.378], [-1.538, 6.211, 5.326], [0.0, 8.878, 5.329], [4.622, 6.221, 5.351], [-0.002, 3.551, 5.368], [1.541, 6.213, 5.34], [-1.569, 6.202, 7.204], [1.55, 6.222, 7.223], [-0.004, 8.905, 7.213], [3.048, 3.541, 7.239], [4.666, 6.202, 7.246], [-0.004, 3.551, 7.268], [-3.078, 3.567, 7.3], [-4.624, 6.185, 7.305], [-1.552, 7.986, 7.764], [3.101, 5.338, 7.817], [0.002, 5.353, 7.83], [1.515, 7.979, 7.841], [-0.002, 10.624, 7.902], [-3.064, 5.33, 7.886], [-1.535, 2.654, 7.915], [1.517, 2.658, 7.923], [-1.492, 8.088, 9.62], [3.35, 5.265, 9.647], [-0.143, 5.553, 9.676], [1.297, 8.006, 9.714], [-1.322, 2.653, 9.812], [1.275, 2.443, 9.854], [-2.877, 5.616, 10.142], [-0.05, 10.354, 10.274], [1.693, 5.977, 11.085], [3.133, 3.581, 11.71], [4.334, 6.512, 11.719], [-0.248, 4.008, 11.898], [-0.488, 7.267, 12.002], [-3.781, 3.351, 12.101], [1.338, 1.319, 12.549], [-2.36, 5.556, 12.925], [-0.665, 10.035, 13.565], [2.346, 5.678, 13.779], [-1.588, 2.445, 14.249], [0.963, 3.381, 14.439], [0.964, 7.917, 14.463], [-2.579, 7.86, 14.688], [-0.438, 5.661, 15.167], [-3.51, 4.666, 15.203], [4.315, 5.623, 16.006], [0.768, 1.318, 16.332], [-0.323, 8.774, 16.714], [2.344, 7.234, 16.976], [2.301, 4.076, 17.003], [-1.145, 3.406, 17.217], [-2.311, 6.669, 17.621], [0.341, 5.688, 17.971], [-4.181, 4.719, 18.829], [5.023, 5.611, 18.827], [1.047, 2.543, 19.362], [3.598, 3.25, 19.761], [-2.523, 2.574, 19.425], [0.089, 7.898, 19.68]]}}], "notes_on_the_results": {"notes": ["the search could add or remove atoms at the chemical potentials given, as if from a reservoir, and the interface energy includes what that gained; had the two crystals been their only source, with pure elements left over, the same cells would give 0.98 J/m², or less if those elements reacted in turn"]}, "run_times": ["structure search with the learned potential PET-MAD, 2 runs (126 to 177 atoms): 550 to 785 s each on 16 vCPUs (AMD EPYC).", "r²SCAN relaxation in our DFT code, 2 runs (126 to 177 atoms): 137 to 166 s each on 16 vCPUs (AMD EPYC).", "r²SCAN single point in our DFT code (126 atoms): 323 s on 16 vCPUs (AMD EPYC).", "r²SCAN single point in our DFT code (177 atoms): 122 s on 16 vCPUs (AMD EPYC)."]}